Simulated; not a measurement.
{"formula": "Cr3W(PO4)6", "space_group": "P1", "property": "orbital make-up of the electronic states", "method": {"name": "r²SCAN+U (U = 1 eV on Cr and 3 eV on W), with Löwdin's projections of the states", "program": "our DFT code", "known_error": "In our tests on eleven compounds of Cr to Ni, VASP's U, which acts on other orbitals than our DFT code's, gave the d states 1 to 9 points more of the valence edge, in one made the lowest empty state another band's, and moved the d states' centre up by up to 0.4 eV and the anion's p down by up to 0.6 in the five where those were compared, while another choice of orbitals often changes a share by 10 to 60% of itself."}, "notes": ["Our DFT code projects the states on free atoms' orbitals, made orthogonal by Löwdin's method, and our own script averages over energy, so counts and shares are approximate.", "A shell's centre is the mean energy of the middle 80% of its filled states, over all its element's atoms, and its marks are the means around their 10% and 90% points. Its count includes its share of the bonds, so a formally empty shell has one too.", "What a shell has below the lowest energy that is counted, as in the 2s bands of N, O and F, is left out, so its count can be short.", "Energies are from the valence-band top, and states are counted down to −12 eV. A shell may have gaps between its marks, so its centre is a mean and needn't be a level. Weight in a distant band can pull a mark far out, and the centre too.", "The U lowers the filled states of the shell that it acts on and raises the empty ones, so these figures depend on its size.", "The shares of the highest filled and the lowest empty state are means over any states that are degenerate with them. Those within 0.3 eV can differ, since a flatter band nearby can outweigh that state.", "The rest of the states lies in shells that aren't named, such as most elements' outer s, or in no orbital, as between the atoms. Most metals' empty p shells aren't projected on, so their neighbours' counts and shares take in part of that weight.", "These states are calculated without spin–orbit coupling, which would split W 5d.", "The remaining notes are on the crystal's structure and ground state.", "r²SCAN+U can choose the wrong magnetic order, or give one to a crystal that really has none.", "With a U, an order of the d orbitals can distort a crystal far more than it really does."], "caution": "The crystal's structure or ground state is in some doubt; see the notes after the results.", "structure": {"cell": {"a": 8.269, "b": 8.277, "c": 8.659, "alpha": 61.6, "beta": 61.64, "gamma": 60.09}, "sites": [["Cr", "1a", 0, 0, 0], ["Cr", "1a", 0.2056, 0.2193, 0.3548], ["Cr", "1a", 0.4999, 0.5048, 0.4848], ["W", "1a", 0.7135, 0.7189, 0.8424], ["P", "1a", 0.1119, 0.3837, 0.6667], ["P", "1a", 0.3144, 0.893, 0.179], ["P", "1a", 0.3807, 0.8331, 0.6654], ["P", "1a", 0.6054, 0.3181, 0.1803], ["P", "1a", 0.8281, 0.1168, 0.6691], ["P", "1a", 0.8847, 0.6114, 0.1838], ["O", "1a", 0.0205, 0.0924, 0.5092], ["O", "1a", 0.0418, 0.4052, 0.2091], ["O", "1a", 0.056, 0.2308, 0.8496], ["O", "1a", 0.0775, 0.3806, 0.5115], ["O", "1a", 0.1146, 0.964, 0.1559], ["O", "1a", 0.2333, 0.8511, 0.8501], ["O", "1a", 0.3142, 0.3746, 0.6301], ["O", "1a", 0.3354, 0.0497, 0.2034], ["O", "1a", 0.3375, 0.6965, 0.33], ["O", "1a", 0.367, 0.0261, 0.5093], ["O", "1a", 0.3748, 0.6766, 0.624], ["O", "1a", 0.3953, 0.3423, 0.2209], ["O", "1a", 0.4768, 0.8579, 0.9933], ["O", "1a", 0.5872, 0.7612, 0.687], ["O", "1a", 0.6301, 0.354, 0.3255], ["O", "1a", 0.6528, 0.4851, 0.9947], ["O", "1a", 0.6672, 0.314, 0.6353], ["O", "1a", 0.6934, 0.6276, 0.3406], ["O", "1a", 0.7511, 0.1221, 0.1586], ["O", "1a", 0.7597, 0.9565, 0.6951], ["O", "1a", 0.844, 0.6608, 0.0038], ["O", "1a", 0.857, 0.0598, 0.851], ["O", "1a", 0.9566, 0.586, 0.6981], ["O", "1a", 0.9607, 0.7611, 0.1493]], "relaxed_in": "r²SCAN+U (U = 1 eV on Cr and 3 eV on W)", "starting_structure": "a calculated one from the Materials Project"}, "values": {"filled_shells": {"Cr 3d": {"electrons_per_atom": 3.9, "centre_eV": -3.32, "lower_mark_eV": -6.8, "upper_mark_eV": -0.3}, "W 5d": {"electrons_per_atom": 3.0, "centre_eV": -6.01, "lower_mark_eV": -9.7, "upper_mark_eV": -2.7}, "P 3p": {"electrons_per_atom": 1.0, "centre_eV": -5.59, "lower_mark_eV": -7.5, "upper_mark_eV": -2.3}, "O 2p": {"electrons_per_atom": 5.0, "centre_eV": -3.45, "lower_mark_eV": -7.3, "upper_mark_eV": -0.9}}, "shares_within_0.3_eV_of_the_valence_band_top_percent": {"O 2p": 62, "Cr 3d": 33, "P 3p": 1, "the rest": 3}, "shares_within_0.3_eV_of_the_conduction_band_bottom_percent": {"Cr 3d": 55, "O 2p": 40, "P 3p": 1, "W 5d": 1, "the rest": 4}, "shares_of_the_highest_filled_state_percent": {"O 2p": 64, "Cr 3d": 32, "P 3p": 1, "the rest": 3}, "shares_of_the_lowest_empty_state_percent": {"Cr 3d": 56, "O 2p": 36, "P 3p": 2, "W 5d": 2, "the rest": 4}, "other_spins_edge_below_the_valence_band_top_eV": 0.48, "other_spins_edge_above_the_conduction_band_bottom_eV": 1.92, "top_and_bottom_have_opposite_spins": false}, "ground_state": {"method": "r²SCAN+U", "program": "our DFT code", "energy_above_hull_meV_per_atom": 28, "magnetic_order": "ferromagnetic"}, "notes_on_the_results": {"notes": ["The remaining notes are on the crystal's structure and ground state.", "The crystal's relaxation began in space group R3 with 34 atoms in the primitive cell, and didn't keep that symmetry.", "The electrons with a U may settle in several states, and this is the lowest that a search found in this cell.", "In our tests on oxides of tetravalent or pentavalent Cr, so narrow a gap in r²SCAN with a U was typically a quarter of HSE06's. So it may be several times too narrow, though the only one that we could set against measurement was too wide."]}, "run_times": {"this_property": ["Our DFT code, r²SCAN+U single point with density of states (34 atoms, 100 k-points, 8×8×8 k-mesh for the density of states, spin-polarised): 13 min on 16 vCPUs (AMD EPYC)."]}}